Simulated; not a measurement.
{"formula": "Cs6I5", "space_group": "C2/m", "property": "magnetic ground state among collinear orders", "method": {"name": "r²SCAN+rVV10", "program": "dft", "known_error": "On insulators without a U in our tests, it told rightly whether a magnet has a net moment or is an antiferromagnet in 124 of 135, missed measured ordered moments by 0.4 μB on average, and gave an order to 9 of 22 that really have none. Its competing phases and elements may have used any of our builds. Put on one zero, their energies agreed within 0.13 meV per atom in nine of ten, but about one magnetic run in fifty ended in another state."}, "notes": ["The moments are spins alone, and a site's is that within a sphere whose radius is about 0.4 of its atom's shortest bond.", "A label such as Cs1 counts that element's sites, in the structure's order.", "The values leave out spin–orbit coupling."], "caution": "Some of these results are doubtful; see the notes after them.", "structure": {"cell": {"a": 9.386, "b": 16.24, "c": 9.382, "beta": 109.55}, "sites": [["Cs", "4i", 0.2545, 0, 0.7501], ["Cs", "8j", 0.2457, 0.336, 0.7461], ["I", "2a", 0, 0, 0], ["I", "4g", 0, 0.3299, 0], ["I", "4h", 0, 0.1658, 0.5]], "relaxed_in": "r²SCAN+rVV10", "starting_structure": "a calculated one from the Alexandria database"}, "values": {"magnetic_order": "antiferromagnetic", "kind_of_order_is_decided_in_this_method": true, "net_moment_μB_per_formula_unit": 0.0, "site_moments_μB": {"Cs1": [0.02, -0.02], "Cs2": [0.02, -0.02]}, "list_of_orders": [{"order": "the ground state's order (spins opposed in all of the Cs1–Cs1 pairs at 5.36 Å and all of the Cs2–Cs2 pairs at 5.42 Å)", "energy_meV_per_magnetic_atom": -3.4}, {"order": "spins opposed in all of the Cs1–Cs1 pairs at 5.36 Å and half of the Cs2–Cs2 pairs at 5.42 Å", "energy_meV_per_magnetic_atom": -3.1}, {"order": "spins opposed in none of the Cs1–Cs1 pairs at 5.36 Å and half of the Cs2–Cs2 pairs at 5.42 Å", "energy_meV_per_magnetic_atom": -3.0}, {"order": "parallel spins", "energy_meV_per_magnetic_atom": 0}]}, "ground_state": {"method": "r²SCAN+rVV10", "program": "dft", "energy_above_hull_meV_per_atom": 55}, "notes_on_the_results": {"notes": ["By their coarse meshes of k-points, the list's energies can be several meV off.", "Spins are parallel out to 5.34 Å, and opposed in all of the Cs1–Cs1 pairs at 5.36 Å and in none of the Cs1–Cs2 pairs at 5.36 Å. Each spin is spread over several atoms or lies between them. The spin density's absolute value adds up to 0.95 μB per formula unit, and the moments within atomic spheres, without their signs, to 0.11. The state that counts as parallel spins has a net moment of 1.00 μB per formula unit.", "This is the lowest state found from 20 collinear starts. The list's distances and energies, per Cs, are from rougher runs with fewer k-points, on the structure relaxed from parallel spins. With the full k-points, and relaxed only where that promised a gain, this state lies 1.5 meV per Cs below parallel spins. Relaxing this order promised next to no gain, so its structure is the one to which the parallel start relaxed. Most of the moment lies outside the spheres of the atoms that count as magnetic, so these energies aren't couplings between those atoms' spins. The list leaves out the starts that lost their opposed spins, or that were compared only on other k-points, and some higher states. On the structure relaxed from parallel spins, this order lies 1.5 meV per Cs below them with the full k-points, and 1.5 below them with a finer mesh."]}}